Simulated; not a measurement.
{"formula": "Ba2CeUO6", "space_group": "C2/m", "property": "Bader charges", "method": {"name": "r²SCAN+U (U = 1 eV on Ce and 1 eV on uranium), with Bader's analysis of the density", "program": "our DFT code", "known_error": "In our tests on over 100 crystals, our DFT code's and VASP's mean charges of an element differed by 0.01 e in the median, and by about 0.3 e at most, in perchlorates, where our DFT code's match a calculation with all the electrons."}, "notes": ["A Bader charge is not an oxidation state: in a salt it's usually smaller, and in an alloy it also counts how the atoms share the space.", "Our own script averages the atoms' charges, and gives any maximum of the density on a bond between two like atoms of a non-metal or metalloid to those atoms.", "The values leave out spin–orbit coupling.", "The remaining notes are on the crystal's structure and ground state.", "The ground state's moments on uranium are the spins alone, without the orbital moments that spin–orbit coupling brings. The real moments on uranium, and their order, may be quite different, or they may vanish.", "In our tests on UO₂, CeO₂ and CeF₃, the gap in r²SCAN+U was about 1 to 3 eV too narrow (against the measured gaps in Chen and Kaltsoyannis, J. Phys. Chem. C 126, 11426, 2022; Lukens et al., Chemical Science, 2023; and Itoh et al., Journal of Luminescence, 2009).", "With spin–orbit coupling a gap in r²SCAN+U is usually too narrow, so it needn't be nearer the real one than the gap without.", "r²SCAN+U can choose the wrong magnetic order, or give one to a crystal that really has none."], "structure": {"cell": {"a": 10.81, "b": 6.254, "c": 6.317, "beta": 125.32}, "sites": [["Ba", "4i", 0.2489, 0, 0.7374], ["Ce", "2a", 0, 0, 0], ["U", "2d", 0, 0.5, 0.5], ["O", "4i", 0.2639, 0, 0.1745], ["O", "8j", 0.0508, 0.2596, 0.3144]], "relaxed_in": "r²SCAN+U (U = 1 eV on Ce and 1 eV on uranium)", "starting_structure": "a guess, made by putting other elements into another crystal's structure, and relaxing or resizing it with learned potentials"}, "values": {"mean_charges_e": {"Ba": 1.57, "Ce": 2.09, "U": 2.77, "O": -1.33}, "mean_basin_volumes_Å3": {"Ba": 24.6, "Ce": 17.6, "U": 15.2, "O": 15.4}}, "ground_state": {"method": "r²SCAN+U", "program": "our DFT code", "energy_above_hull_meV_per_atom": 0, "magnetic_order": "ferrimagnetic"}, "notes_on_the_results": {"notes": ["The remaining notes are on the crystal's structure and ground state.", "The crystal's relaxation began in space group P-1 with 10 atoms in the primitive cell, and ended within 0.03 Å of the higher symmetry of space group C2/m."]}, "run_times": {"this_property": ["Our DFT code, r²SCAN+U single point with Bader charges (10 atoms, 6×6×6 k-mesh, spin-polarised): 43 s on 16 vCPUs (AMD EPYC)."]}}